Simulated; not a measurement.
{"material": "amorphous Al₀.₈Zn₀.₂O₁.₄ on monolayer WS₂", "family": "amorphous insulators on monolayer channels", "design": {"channel": "WS2", "host": "Al", "guest": "Zn", "share": 0.2, "nitrogen": 0}, "what": "one periodic stack of amorphous Al₀.₈Zn₀.₂O₁.₄ and monolayer WS₂, with two interfaces", "formula": "Al48W12Zn12H8O88S24", "method": "A stack is periodic, with one perfect trigonal prismatic sheet of 12 formula units between the two faces of a film of the insulator. The film was melted and quenched alone by the learned potential PET-MAD, with every mass set to 25 u, and four hydrogens on each face, which extra anions balance (two H₂O in an oxide). Restraints kept it within 21 Å, the anions apart, and each hydrogen on an anion near its face. That potential, with D3's dispersion, laid the sheet on the film and set the stack's height. Then r²SCAN+rVV10 relaxed its atoms for up to about eight steps at Γ, and r²SCAN at one other k-point lined up the sheet and the film's middle by the potentials at their atoms. The insulator's edges are medians over 6 cells of the glass alone, which PET-MAD quenched and r²SCAN relaxed. They are from PBE0 with 1/ε∞ of exact exchange, in one snapshot of PET-MAD's zero-point and 300 K vibrations. The sheet is cut from the 2H crystal, as r²SCAN+rVV10 relaxes that. Its edges are the free sheet's in HSE06, each moved as spin–orbit coupling moves r²SCAN's. The code is our DFT code, but for the crystal, the spin–orbit shifts and the glass's ε∞, which are VASP's.", "check_against_measurements": {"summary": "This method failed its check, against 20 barriers for holes by photoemission on MoS₂ and WS₂ of one or more layers. A change of insulator was 1.31 eV off (root mean square), where 0.5 was allowed and predicting no change gives 1.28. The values were 1.0 eV off, and the worst, one each of TiO₂ and ZnO, 2.5 eV. Three changes of channel on silica were 0.95 eV off, against 0.57. Six conduction edges by internal photoemission were from 0.4 eV too low to 1.4 eV too high. These figures are from before hydrogen was tethered to the anions in the melt. The channel's gap, which the barrier for electrons subtracts, is unchecked, as are the density, the permittivity and the bonds.", "properties": {}}, "caveats": ["The barriers rest on the dipoles of the film's faces, which the potential and the assumed amount of hydrogen set, and the standard errors leave that out. The potential feels no long-range field, and nothing keeps a film unpolarised. So a stack's barriers are for the film's middle, between faces whose own can differ by 2 eV. An insulator that is grown on a sheet may meet it quite differently, and its screening of the sheet's gap isn't included.", "A stack has a gap if r²SCAN gives it over 0.3 eV at its one k-point. The others are averaged in, and the mean is unsound if they are the majority.", "By our own rule, a cell is partly crystallised if its cations' strongest Bragg peak is over half a perfect crystal's. Glassy ones have 0.15 to 0.4 of it, and some lie between.", "The hybrid's gaps of these glasses can miss those of real films by about 2 eV either way. Silica's is 9.9 eV against a measured 8.9 (Afanas'ev and Stesmans, 2000).", "The quick quench leaves defects in some films, such as molecules of water, or silicon with under four anions."], "against_photoemission": "This very pair wasn't compared. In the check's Al₂O₃ on monolayer WS₂, the barrier for holes is 0.32 eV above one group's measured value. This design may miss by another amount.", "this_stack": {"electron_barrier_ev": 1.701, "hole_barrier_ev": 2.661, "r2scan_gap_at_one_k_point_ev": 2.451}, "mean_of_all_stacks": {"electron_barrier_ev": 1.305, "hole_barrier_ev": 3.057, "percent_with_a_gap": 100.0}, "partly_crystallised": false, "strongest_bragg_peak_of_the_cations": 0.168, "closest_pair_across_without_hydrogen": {"atoms": "S–O", "angstrom": 2.9}, "hydrogens_on_no_anion": 0, "quench_ps": 15.0, "structure_from_learned_potential": {"lattice_angstrom": [[10.97, 0.0, 0.0], [-5.485, 9.5, 0.0], [0.0, 0.0, 26.06]], "sites_fractional": [["W", 0.1687, 0.6742, 0.059], ["S", 0.8359, 0.3401, 0.9986], ["S", 0.8348, 0.3414, 0.1186], ["W", 0.3353, 0.0067, 0.0589], ["S", 0.0038, 0.6747, 0.9982], ["S", 0.0015, 0.6745, 0.1186], ["W", 0.168, 0.1749, 0.059], ["S", 0.8351, 0.8413, 0.9983], ["S", 0.8346, 0.8399, 0.1179], ["W", 0.3353, 0.5075, 0.059], ["S", 0.0019, 0.1746, 0.999], ["S", 0.0014, 0.1736, 0.119], ["W", 0.5016, 0.8409, 0.0589], ["S", 0.1689, 0.5076, 0.9992], ["S", 0.1694, 0.5082, 0.1192], ["W", 0.5025, 0.3414, 0.0584], ["S", 0.1686, 0.0088, 0.9999], ["S", 0.1665, 0.006, 0.1177], ["W", 0.6686, 0.6738, 0.058], ["S", 0.335, 0.341, 0.9989], ["S", 0.336, 0.3408, 0.1184], ["W", 0.8352, 0.0077, 0.0586], ["S", 0.5011, 0.674, 0.9987], ["S", 0.5031, 0.6747, 0.1182], ["W", 0.6688, 0.1745, 0.0585], ["S", 0.3353, 0.8404, 0.9992], ["S", 0.3348, 0.8408, 0.1191], ["W", 0.8365, 0.5077, 0.058], ["S", 0.5014, 0.1734, 0.9988], ["S", 0.5018, 0.1753, 0.1182], ["W", 0.0009, 0.8393, 0.0581], ["S", 0.6688, 0.5072, 0.9981], ["S", 0.6706, 0.5082, 0.1173], ["W", 0.0019, 0.3408, 0.0592], ["S", 0.6683, 0.0074, 0.9989], ["S", 0.6686, 0.0083, 0.1186], ["O", 0.4401, 0.7596, 0.6784], ["Zn", 0.9445, 0.0885, 0.3574], ["Al", 0.1405, 0.6038, 0.819], ["O", 0.7069, 0.328, 0.7679], ["O", 0.5636, 0.7422, 0.4972], ["Al", 0.4127, 0.8102, 0.8195], ["Al", 0.9612, 0.6926, 0.5105], ["Al", 0.1152, 0.8119, 0.5927], ["Al", 0.2426, 0.6707, 0.5152], ["O", 0.0759, 0.6029, 0.7188], ["O", 0.2636, 0.1543, 0.3184], ["O", 0.5043, 0.2451, 0.29], ["Al", 0.6231, 0.107, 0.6481], ["O", 0.35, 0.9613, 0.4928], ["O", 0.7411, 0.2452, 0.3532], ["O", 0.3645, 0.7041, 0.5669], ["O", 0.3053, 0.1982, 0.5068], ["Al", 0.4307, 0.2529, 0.6887], ["O", 0.2758, 0.7116, 0.8701], ["O", 0.5896, 0.4681, 0.4785], ["O", 0.1126, 0.4951, 0.5082], ["O", 0.3781, 0.5016, 0.5082], ["O", 0.0235, 0.4653, 0.4112], ["O", 0.3854, 0.9591, 0.8055], ["Al", 0.3695, 0.7977, 0.6251], ["O", 0.5326, 0.5196, 0.2086], ["Al", 0.0166, 0.7102, 0.3903], ["Al", 0.2054, 0.5957, 0.3969], ["O", 0.2205, 0.9039, 0.8985], ["O", 0.7903, 0.9513, 0.5611], ["Al", 0.0557, 0.3902, 0.5628], ["Al", 0.8728, 0.8218, 0.7039], ["O", 0.0782, 0.2912, 0.358], ["O", 0.9955, 0.0599, 0.2837], ["O", 0.3001, 0.6547, 0.7847], ["Al", 0.5903, 0.8652, 0.361], ["O", 0.3368, 0.7179, 0.4557], ["O", 0.05, 0.1332, 0.7244], ["O", 0.3353, 0.1626, 0.744], ["Zn", 0.7017, 0.3365, 0.3002], ["O", 0.8164, 0.1286, 0.7863], ["Al", 0.8197, 0.8209, 0.597], ["Al", 0.2288, 0.0154, 0.5151], ["Al", 0.7798, 0.1159, 0.5549], ["O", 0.8827, 0.9431, 0.8461], ["Al", 0.9973, 0.3385, 0.4651], ["O", 0.9606, 0.3808, 0.2963], ["O", 0.44, 0.5275, 0.6154], ["Al", 0.9868, 0.9407, 0.4361], ["O", 0.9411, 0.9356, 0.6455], ["O", 0.9043, 0.6402, 0.4445], ["Al", 0.4398, 0.6216, 0.4501], ["O", 0.7599, 0.9563, 0.3327], ["O", 0.7279, 0.2148, 0.5958], ["Al", 0.8307, 0.6474, 0.2876], ["Al", 0.8858, 0.1251, 0.7212], ["O", 0.5273, 0.1615, 0.6856], ["O", 0.4347, 0.4742, 0.3113], ["Al", 0.1986, 0.0376, 0.371], ["O", 0.6301, 0.2572, 0.4472], ["Al", 0.7144, 0.9028, 0.4954], ["Al", 0.1494, 0.0671, 0.7499], ["Al", 0.3565, 0.9028, 0.4267], ["O", 0.1812, 0.4595, 0.6693], ["Zn", 0.6299, 0.8447, 0.6943], ["O", 0.2253, 0.3297, 0.2457], ["Al", 0.2159, 0.9141, 0.8327], ["O", 0.2135, 0.5951, 0.3284], ["O", 0.2949, 0.4999, 0.4099], ["O", 0.8628, 0.2058, 0.4231], ["O", 0.8232, 0.4484, 0.6679], ["Zn", 0.4562, 0.2577, 0.4538], ["Zn", 0.1295, 0.074, 0.6339], ["O", 0.6277, 0.4615, 0.3607], ["Al", 0.3814, 0.0754, 0.2663], ["Al", 0.8371, 0.8934, 0.2805], ["Al", 0.8626, 0.3118, 0.7803], ["Al", 0.6791, 0.1523, 0.4141], ["O", 0.2404, 0.0629, 0.2267], ["O", 0.3468, 0.6255, 0.2361], ["O", 0.9844, 0.4471, 0.6079], ["O", 0.8255, 0.9187, 0.4472], ["O", 0.502, 0.969, 0.6073], ["Al", 0.2944, 0.7386, 0.2855], ["O", 0.7182, 0.7219, 0.6583], ["Al", 0.2059, 0.3071, 0.4061], ["O", 0.9382, 0.7634, 0.5741], ["O", 0.101, 0.1048, 0.405], ["Al", 0.6694, 0.5059, 0.5371], ["O", 0.8101, 0.4969, 0.2552], ["Al", 0.2715, 0.3946, 0.6352], ["O", 0.0994, 0.743, 0.8069], ["O", 0.2961, 0.2507, 0.6507], ["Al", 0.1681, 0.151, 0.2619], ["Al", 0.4401, 0.3188, 0.3374], ["Al", 0.6018, 0.5417, 0.6361], ["O", 0.9293, 0.8039, 0.2531], ["O", 0.1296, 0.6725, 0.2441], ["O", 0.5117, 0.0495, 0.2284], ["O", 0.2033, 0.995, 0.5822], ["O", 0.8356, 0.5142, 0.5374], ["O", 0.8425, 0.6486, 0.7344], ["O", 0.946, 0.625, 0.3318], ["O", 0.2056, 0.775, 0.6371], ["O", 0.5669, 0.4354, 0.6952], ["Zn", 0.4946, 0.9923, 0.536], ["O", 0.29, 0.9031, 0.2914], ["O", 0.927, 0.3056, 0.7172], ["O", 0.3666, 0.3073, 0.3989], ["Zn", 0.7199, 0.4622, 0.4286], ["O", 0.5538, 0.7018, 0.3918], ["O", 0.7338, 0.9036, 0.2282], ["Al", 0.3928, 0.4878, 0.2469], ["Al", 0.0271, 0.7177, 0.7445], ["O", 0.0298, 0.8738, 0.3786], ["O", 0.0629, 0.8991, 0.4867], ["O", 0.9927, 0.442, 0.8177], ["O", 0.1732, 0.3269, 0.5767], ["O", 0.6652, 0.0362, 0.5022], ["Zn", 0.1211, 0.8515, 0.2428], ["Al", 0.004, 0.455, 0.6768], ["Al", 0.9282, 0.3259, 0.3641], ["O", 0.9228, 0.2548, 0.5271], ["O", 0.7204, 0.7091, 0.3081], ["O", 0.1928, 0.7563, 0.3989], ["Al", 0.4845, 0.6319, 0.5541], ["O", 0.7301, 0.0501, 0.6787], ["O", 0.338, 0.0422, 0.4019], ["O", 0.6311, 0.419, 0.5978], ["O", 0.0598, 0.8873, 0.7248], ["Zn", 0.273, 0.6225, 0.7139], ["O", 0.1284, 0.2869, 0.4679], ["O", 0.7889, 0.8972, 0.7421], ["O", 0.6639, 0.6556, 0.5667], ["Al", 0.5834, 0.5949, 0.3485], ["O", 0.1395, 0.0213, 0.817], ["Zn", 0.5028, 0.133, 0.7644], ["Zn", 0.1504, 0.4069, 0.2961], ["O", 0.5854, 0.8615, 0.8209], ["O", 0.1301, 0.7321, 0.5342], ["Al", 0.9868, 0.5429, 0.2786], ["Al", 0.2527, 0.3234, 0.5158], ["Al", 0.7321, 0.4612, 0.721], ["O", 0.5454, 0.9659, 0.4038], ["Al", 0.8004, 0.4114, 0.6], ["Al", 0.7595, 0.9518, 0.8053], ["O", 0.4802, 0.8217, 0.3061], ["Zn", 0.5857, 0.9325, 0.2491], ["H", 0.2853, 0.6037, 0.2066], ["H", 0.545, 0.1007, 0.1965], ["H", 0.5804, 0.4675, 0.2141], ["H", 0.7276, 0.8553, 0.1965], ["H", 0.0426, 0.9898, 0.8319], ["H", 0.2565, 0.7622, 0.8969], ["H", 0.8503, 0.8895, 0.8772], ["H", 0.2063, 0.9642, 0.9214]]}, "structure_after_r2scan": {"lattice_angstrom": [[10.97, 0.0, 0.0], [-5.485, 9.5, 0.0], [0.0, 0.0, 26.06]], "sites_fractional": [["W", 0.1686, 0.6824, 0.0578], ["S", 0.8356, 0.3479, 0.9971], ["S", 0.8349, 0.3492, 0.1179], ["W", 0.3349, 0.0152, 0.0578], ["S", 0.0029, 0.6818, 0.9967], ["S", 0.0013, 0.6822, 0.1177], ["W", 0.1681, 0.1831, 0.0578], ["S", 0.8348, 0.8489, 0.9967], ["S", 0.8355, 0.8478, 0.1172], ["W", 0.3356, 0.5157, 0.0578], ["S", 0.0018, 0.1825, 0.9974], ["S", 0.0011, 0.1814, 0.1183], ["W", 0.5019, 0.849, 0.0576], ["S", 0.1684, 0.5152, 0.9978], ["S", 0.1685, 0.5155, 0.118], ["W", 0.5019, 0.349, 0.0574], ["S", 0.1685, 0.0174, 0.9982], ["S", 0.1661, 0.0139, 0.117], ["W", 0.6685, 0.6818, 0.057], ["S", 0.3349, 0.3493, 0.9974], ["S", 0.3356, 0.3488, 0.1179], ["W", 0.8354, 0.0154, 0.0575], ["S", 0.5012, 0.6822, 0.9972], ["S", 0.5032, 0.6834, 0.1174], ["W", 0.6685, 0.1823, 0.0575], ["S", 0.3357, 0.8488, 0.9978], ["S", 0.335, 0.8488, 0.1184], ["W", 0.836, 0.5153, 0.0569], ["S", 0.5013, 0.1815, 0.9973], ["S", 0.5016, 0.1827, 0.1177], ["W", 0.001, 0.8476, 0.0568], ["S", 0.6685, 0.5149, 0.9968], ["S", 0.6706, 0.5156, 0.1166], ["W", 0.0014, 0.3482, 0.0579], ["S", 0.6685, 0.0155, 0.9973], ["S", 0.6691, 0.0158, 0.1177], ["O", 0.4388, 0.7589, 0.6791], ["Zn", 0.9491, 0.0858, 0.3525], ["Al", 0.1387, 0.6021, 0.8187], ["O", 0.705, 0.3261, 0.7682], ["O", 0.5611, 0.7406, 0.498], ["Al", 0.4115, 0.8084, 0.8198], ["Al", 0.9613, 0.6904, 0.5104], ["Al", 0.1137, 0.8102, 0.5926], ["Al", 0.2421, 0.6687, 0.5152], ["O", 0.0739, 0.6, 0.7194], ["O", 0.2545, 0.1567, 0.3195], ["O", 0.4994, 0.2398, 0.2905], ["Al", 0.6213, 0.1046, 0.6482], ["O", 0.3497, 0.9604, 0.4916], ["O", 0.7393, 0.2409, 0.3538], ["O", 0.3625, 0.7017, 0.5675], ["O", 0.3055, 0.1967, 0.507], ["Al", 0.43, 0.2509, 0.6891], ["O", 0.2739, 0.7101, 0.8702], ["O", 0.5925, 0.4712, 0.478], ["O", 0.112, 0.493, 0.509], ["O", 0.3779, 0.4983, 0.509], ["O", 0.0251, 0.4633, 0.4115], ["O", 0.3845, 0.9575, 0.8055], ["Al", 0.3676, 0.7958, 0.6256], ["O", 0.5453, 0.5482, 0.2099], ["Al", 0.0195, 0.7092, 0.3901], ["Al", 0.207, 0.593, 0.3969], ["O", 0.2183, 0.9045, 0.8981], ["O", 0.7891, 0.9492, 0.5611], ["Al", 0.0553, 0.3886, 0.5637], ["Al", 0.8721, 0.8208, 0.704], ["O", 0.0766, 0.2873, 0.3582], ["O", 0.9931, 0.0583, 0.2784], ["O", 0.299, 0.6533, 0.7849], ["Al", 0.5938, 0.861, 0.363], ["O", 0.3356, 0.7139, 0.4556], ["O", 0.0486, 0.1319, 0.7244], ["O", 0.3349, 0.1613, 0.7444], ["Zn", 0.6968, 0.3394, 0.3046], ["O", 0.8139, 0.1261, 0.7866], ["Al", 0.819, 0.8192, 0.597], ["Al", 0.2283, 0.0135, 0.5147], ["Al", 0.7786, 0.1139, 0.5553], ["O", 0.8815, 0.9427, 0.8465], ["Al", 0.9969, 0.337, 0.4659], ["O", 0.9595, 0.3746, 0.2967], ["O", 0.4385, 0.5255, 0.616], ["Al", 0.9829, 0.9367, 0.4356], ["O", 0.9409, 0.933, 0.6454], ["O", 0.9064, 0.6396, 0.4443], ["Al", 0.4401, 0.6176, 0.4508], ["O", 0.7593, 0.9565, 0.3298], ["O", 0.7251, 0.2127, 0.5958], ["Al", 0.8354, 0.6464, 0.2884], ["Al", 0.8835, 0.1223, 0.7217], ["O", 0.5259, 0.1591, 0.6859], ["O", 0.4371, 0.4726, 0.311], ["Al", 0.1989, 0.0395, 0.3718], ["O", 0.6303, 0.2565, 0.4478], ["Al", 0.7122, 0.9006, 0.4954], ["Al", 0.1488, 0.0669, 0.75], ["Al", 0.3576, 0.9013, 0.4258], ["O", 0.1793, 0.4573, 0.6694], ["Zn", 0.6297, 0.8428, 0.6933], ["O", 0.2302, 0.3302, 0.2446], ["Al", 0.2151, 0.9133, 0.8321], ["O", 0.2141, 0.5898, 0.3283], ["O", 0.2959, 0.4969, 0.4101], ["O", 0.8622, 0.2055, 0.4245], ["O", 0.8214, 0.447, 0.6682], ["Zn", 0.4595, 0.2623, 0.4548], ["Zn", 0.1289, 0.0722, 0.6335], ["O", 0.6271, 0.4552, 0.3606], ["Al", 0.3932, 0.0731, 0.2622], ["Al", 0.8382, 0.8882, 0.2776], ["Al", 0.8606, 0.3095, 0.7807], ["Al", 0.6792, 0.1506, 0.4151], ["O", 0.2466, 0.0621, 0.2269], ["O", 0.3446, 0.6236, 0.2358], ["O", 0.9819, 0.4439, 0.6085], ["O", 0.8204, 0.9124, 0.4465], ["O", 0.5006, 0.9663, 0.6075], ["Al", 0.2978, 0.7313, 0.2846], ["O", 0.717, 0.7202, 0.6586], ["Al", 0.2044, 0.3043, 0.4066], ["O", 0.9371, 0.7618, 0.5736], ["O", 0.0968, 0.1015, 0.4055], ["Al", 0.6688, 0.5053, 0.5372], ["O", 0.8079, 0.4934, 0.2564], ["Al", 0.2702, 0.3921, 0.6357], ["O", 0.0986, 0.7421, 0.8067], ["O", 0.2955, 0.2483, 0.6508], ["Al", 0.1707, 0.1496, 0.2605], ["Al", 0.4336, 0.3127, 0.3372], ["Al", 0.6005, 0.54, 0.6364], ["O", 0.9345, 0.8011, 0.2533], ["O", 0.128, 0.6651, 0.2443], ["O", 0.5366, 0.0586, 0.2303], ["O", 0.2023, 0.9931, 0.5817], ["O", 0.8348, 0.5123, 0.5374], ["O", 0.8419, 0.6476, 0.7344], ["O", 0.9485, 0.6213, 0.3321], ["O", 0.2037, 0.7736, 0.6373], ["O", 0.5656, 0.4335, 0.6955], ["Zn", 0.492, 0.9889, 0.5361], ["O", 0.303, 0.9, 0.2857], ["O", 0.9251, 0.3032, 0.7176], ["O", 0.3641, 0.3019, 0.3994], ["Zn", 0.7232, 0.461, 0.4293], ["O", 0.5576, 0.6973, 0.393], ["O", 0.723, 0.8833, 0.2267], ["Al", 0.3958, 0.4901, 0.2469], ["Al", 0.0266, 0.7167, 0.7442], ["O", 0.0308, 0.8723, 0.378], ["O", 0.0617, 0.8982, 0.4862], ["O", 0.9905, 0.4397, 0.8187], ["O", 0.1717, 0.3237, 0.5773], ["O", 0.6641, 0.0347, 0.5026], ["Zn", 0.1267, 0.8484, 0.2437], ["Al", 0.0017, 0.4527, 0.6772], ["Al", 0.9268, 0.3223, 0.3648], ["O", 0.9228, 0.2526, 0.528], ["O", 0.7257, 0.708, 0.3097], ["O", 0.1951, 0.7544, 0.3977], ["Al", 0.4826, 0.63, 0.5548], ["O", 0.7297, 0.0487, 0.6783], ["O", 0.3393, 0.0382, 0.3988], ["O", 0.6301, 0.4178, 0.5978], ["O", 0.0595, 0.8867, 0.7249], ["Zn", 0.2718, 0.619, 0.7143], ["O", 0.1281, 0.2852, 0.4684], ["O", 0.7881, 0.8969, 0.7423], ["O", 0.6621, 0.6538, 0.5672], ["Al", 0.5855, 0.591, 0.3488], ["O", 0.1391, 0.0212, 0.817], ["Zn", 0.5019, 0.1316, 0.7646], ["Zn", 0.1506, 0.4021, 0.2962], ["O", 0.584, 0.8589, 0.8224], ["O", 0.1308, 0.732, 0.5339], ["Al", 0.9848, 0.5356, 0.2784], ["Al", 0.2515, 0.3207, 0.5165], ["Al", 0.731, 0.4598, 0.7214], ["O", 0.5476, 0.963, 0.4046], ["Al", 0.7985, 0.4091, 0.6003], ["Al", 0.7572, 0.9495, 0.8057], ["O", 0.4808, 0.8117, 0.3089], ["Zn", 0.6031, 0.9413, 0.2589], ["H", 0.2753, 0.5969, 0.2085], ["H", 0.6011, 0.132, 0.2076], ["H", 0.6011, 0.5032, 0.2121], ["H", 0.6727, 0.7943, 0.2086], ["H", 0.0429, 0.9899, 0.8322], ["H", 0.255, 0.7594, 0.8974], ["H", 0.8503, 0.8907, 0.8779], ["H", 0.2032, 0.9677, 0.919]]}, "definitions": "The barrier for holes is the channel's valence edge less the insulator's, and that for electrons is the insulator's conduction edge less the channel's. By our own rule, the glass's valence edge passes over one filled level for every 20 anions, which in oxides usually puts it 0.2 to 0.7 eV under the highest, and with nitrogen can put it further. Its conduction edge passes over up to as many empty levels that are spread over fewer than ten atoms.", "run_times": ["r²SCAN and HSE06 on the channel in our DFT code, 2 runs (3 to 12 atoms): 22 to 28 s each on 16 vCPUs (AMD EPYC, Intel Xeon).", "melt, quench and vibrations of the glass with PET-MAD, 6 runs (132 atoms): 2,350 to 3,470 s each on 4 vCPUs (AMD EPYC).", "r²SCAN relaxation of the glass in our DFT code, 6 runs (132 atoms): 108 to 522 s each on 16 vCPUs (AMD EPYC, Intel Xeon).", "levels of the glass in our DFT code, once with HSE06 and twice with dielectric-dependent PBE0, 6 runs (132 atoms): 245 to 534 s each on 16 vCPUs (AMD EPYC, Intel Xeon).", "melt and quench of the film with PET-MAD, 16 runs (156 atoms): 2,107 to 2,993 s each on 4 vCPUs (AMD EPYC).", "relaxation of the sheet on the film with PET-MAD and D3, 16 runs (192 atoms): 374 to 849 s each on 4 vCPUs (AMD EPYC).", "r²SCAN+rVV10 relaxation of the stack in our DFT code, 16 runs (192 atoms): 47 to 209 s each on 16 vCPUs (AMD EPYC, Intel Xeon)."]}